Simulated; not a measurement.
{"material": "amorphous As₄₁Ge₂₂S₃₇", "nominal_atomic_percent": {"As": 41.0, "Ge": 22.0, "S": 37.0}, "how_its_cells_were_made": "A learned potential (a NEP) cooled 6 melts of about 100 atoms (starting temperature 1200 K) at 0.7 K/ps, under 0.3 GPa, and another, PET-MAD, annealed them. VASP, in r²SCAN+rVV10 without spin, then relaxed each glass's atoms and volume at 0 K. The melts were cooled under a load, which was chosen to bring six trial glasses near their measured densities. So fast a quench leaves more disorder than a real glass has, and the composition may really crystallise or unmix.", "cell": "Number 2 of 6. One cell's values scatter about the glass's.", "atoms_in_the_cell": {"As": 42, "Ge": 22, "S": 38}, "structure": {"method": "A learned potential's quench, last relaxed in r²SCAN+rVV10 by our DFT code.", "cubic_cell_side_angstrom": 13.759, "positions_angstrom": {"As": [[3.64, 8.19, 1.02], [7.53, 5.74, 12.15], [10.65, 4.43, 0.29], [11.44, 11.36, 0.93], [3.11, 3.72, 1.44], [8.42, 5.47, 0.65], [12.02, 0.68, 6.69], [5.87, 5.65, 9.07], [10.09, 11.08, 12.61], [6.22, 8.97, 7.52], [6.99, 3.46, 8.69], [12.83, 4.78, 12.79], [13.72, 2.65, 13.59], [12.68, 13.42, 0.56], [9.3, 8.76, 13.18], [9.62, 3.43, 7.09], [11.77, 11.98, 6.84], [13.16, 2.77, 2.31], [11.87, 4.83, 2.41], [13.03, 1.08, 8.93], [8.47, 10.94, 2.48], [8.48, 12.73, 13.18], [11.92, 1.25, 12.55], [5.59, 6.59, 1.23], [13.66, 5.94, 1.08], [1.18, 10.13, 2.19], [9.95, 2.09, 0.04], [4.88, 3.26, 13.49], [9.4, 11.77, 6.18], [6.33, 10.75, 5.87], [2.65, 7.1, 3.01], [4.37, 5.26, 2.92], [9.61, 0.85, 7.21], [7.54, 8.24, 11.57], [3.34, 1.94, 3.17], [5.15, 6.4, 6.76], [13.43, 10.07, 0.22], [4.53, 10.78, 9.35], [0.82, 4.82, 8.99], [7.66, 9.36, 4.28], [9.76, 9.38, 5.57], [5.13, 5.66, 12.78]], "Ge": [[12.84, 4.25, 6.17], [11.33, 1.21, 1.89], [12.3, 7.96, 0.8], [8.59, 8.77, 7.62], [6.63, 12.51, 2.73], [4.46, 10.41, 4.29], [5.85, 1.57, 3.22], [8.67, 7.78, 1.69], [11.28, 8.01, 9.42], [7.51, 3.66, 5.66], [0.37, 12.71, 9.55], [10.86, 11.88, 9.15], [3.43, 12.02, 11.3], [6.61, 11.64, 12.2], [10.03, 12.19, 3.88], [1.83, 12.39, 3.06], [1.67, 6.0, 6.91], [12.46, 11.61, 4.26], [2.49, 8.76, 11.58], [1.13, 2.51, 8.1], [3.99, 2.8, 10.14], [0.67, 9.11, 8.45]], "S": [[3.42, 4.84, 6.16], [11.22, 7.72, 12.58], [2.35, 7.18, 13.18], [9.42, 6.9, 8.43], [10.84, 8.07, 2.47], [5.99, 2.57, 6.85], [9.62, 0.03, 9.4], [12.41, 4.61, 8.34], [3.83, 5.02, 9.8], [2.28, 8.16, 7.19], [2.59, 10.59, 12.79], [13.6, 9.73, 3.96], [0.71, 2.71, 5.89], [4.23, 8.17, 4.28], [3.14, 2.53, 12.17], [6.61, 11.33, 9.98], [0.01, 6.07, 5.35], [12.49, 11.66, 10.68], [1.44, 11.24, 8.2], [3.17, 1.63, 8.42], [6.13, 2.21, 10.3], [1.74, 13.5, 11.12], [6.64, 0.53, 1.38], [10.09, 0.65, 3.69], [4.97, 11.06, 2.2], [2.82, 11.77, 4.97], [2.87, 0.2, 1.79], [6.35, 9.48, 13.1], [4.92, 13.07, 12.58], [0.54, 8.33, 10.56], [10.9, 3.69, 5.22], [12.48, 8.76, 7.5], [7.38, 3.21, 3.48], [9.67, 9.96, 9.45], [4.24, 8.66, 10.21], [7.06, 5.87, 5.65], [13.75, 13.39, 3.9], [6.24, 13.64, 4.65]]}}, "density": {"method": "The volume that VASP's r²SCAN+rVV10 gave after the learned potential's quench.", "known_error": "It was about 4% under the measured density in 32 chalcogenide glasses and films.", "g_per_cm3": 3.8}, "thermal_conductivity": {"method": "Calculated by the harmonic theory of Allen and Feldman, in r²SCAN+rVV10 without spin, by our plane-wave PAW DFT code. That relaxed the cell's atoms again at its volume, to 0.003 eV/Å, and found its force constants by perturbation theory, at 300 eV and Γ. They were interpolated to 4×4×4 wavevectors. The long-ranged forces of the Born charges are left out in this cell, where the filled and empty levels at that k-point, which may be a defect's, lie within 0.5 eV, and the levels there are smeared by 0.05 eV. A mode's diffusivity sums its couplings to the others by the heat flux, and we gave that sum's delta function a Gaussian's standard deviation of 0.55 meV, which is four spacings of the lower half of the modes. The modes have Bose–Einstein statistics, and the structure is frozen at every temperature. Anharmonicity, the long free paths of sound waves, any electrons' heat and a film's interfaces are left out.", "known_error": "It usually reads low, and it failed its check on changes. For about 35 chalcogenide glasses and films at room temperature, it gave a median of about 0.75 of the measured value, and 0.6 to 1.15 for eight in ten. Most bulk selenides read about 0.7, as did Ge₂Sb₂Te₅, the best-measured film, while one laboratory's films and two Te-rich glasses mostly read high. It followed the changes among bulk Ge–Ga–Se glasses, but among like tellurides it did worse than assuming none. Other temperatures are unchecked, and many such glasses soften or crystallise below 600 K.", "at_300_k_w_per_m_k": 0.19, "along_x_y_and_z_at_300_k_w_per_m_k": [0.223, 0.215, 0.131], "by_temperature_w_per_m_k": {"100 K": 0.164, "150 K": 0.178, "200 K": 0.184, "250 K": 0.188, "300 K": 0.19, "400 K": 0.192, "500 K": 0.193, "600 K": 0.194}}, "run_times": ["r²SCAN+rVV10 relaxation, perturbation theory and Allen–Feldman sums in our DFT code (102 atoms): 632 s on 16 vCPUs (AMD EPYC)."]}